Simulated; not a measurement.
{"formula": "CaScAsO", "space_group": "Pmma", "property": "dielectric response", "method": {"name": "r²SCAN perturbation theory, at 0 K", "program": "dft", "known_error": "In our tests against measurements, in r²SCAN, electronic permittivities were typically 5% off (81 crystals)."}, "caution": "Some of these results are doubtful; see the notes after them.", "values": {"static_permittivity": null, "electronic_permittivity": null, "ionic_permittivity": null, "refractive_index": null, "principal_refractive_indices": null, "birefringence": null, "reflectance_below_the_gap": null, "electronic_polarisability_Å3_per_formula_unit": null, "static_permittivity_tensor": null, "electronic_permittivity_tensor": null, "born_charges_e": null, "infrared_active_frequencies_cm-1": null, "permittivity_that_each_adds": null, "other_optical_frequencies_cm-1": null, "highest_polar_longitudinal_frequency_cm-1": null}, "structure": {"cell": {"a": 6.12, "b": 4.042, "c": 6.67}, "sites": [["Ca", "2e", 0.25, 0, 0.346], ["Sc", "2b", 0, 0.5, 0], ["As", "2e", 0.25, 0, 0.7945], ["O", "2f", 0.25, 0.5, 0.2037]], "relaxed_in": "r²SCAN", "starting_structure": "a calculated one from the Open Quantum Materials Database"}, "ground_state": {"method": "r²SCAN", "program": "dft", "energy_above_hull_meV_per_atom": 75, "magnetic_order": "none"}, "notes_on_the_results": {"notes": ["The k-mesh may be coarse for the vibrations. It wasn't refined further, since a small error in their forces would change the static permittivity by under 4%.", "The numbers that follow are only as calculated, and are too unsure to count as results. In r²SCAN the gap is only 0.10 eV, just under our limit of 0.1 eV, below which the response to a field may not be converged.", "Electronic permittivity ε∞, with the ions held: 8.83 along a, 30.09 along b and 5.89 along c, with a mean of 14.93. Well below the gap and above the vibrations, the mean gives a refractive index of 3.865, and the birefringence is 3.058. The least direct gap is only 0.23 eV in r²SCAN, whose gaps are usually too narrow, so the electronic permittivity and the figures that grow with it may be too large. In our tests r²SCAN's ε∞ was 7% above measurement in GaAs, but 29% in Cu₂O, whose band edge has d states.", "Born charges in e, as means over directions: Ca +2.49 (principal values +2.16, +2.46 and +2.84), Sc +4.20 (principal values +1.59, +4.55 and +6.45), As −3.88 (principal values −6.03, −3.32 and −2.30), O −2.80 (principal values −3.65, −2.58 and −2.17).", "Static permittivity, with the ions free and the cell held: 28.8 along a, 121 along b and 10.7 along c, with a mean of 53.6. Of the 38.7 that the ions add to the mean permittivity, 28.8 comes from the vibration at 90 cm⁻¹ (kinetic energy 55% As and 34% Sc) and 5.02 from that at 146 cm⁻¹ (48% As, 36% Sc and 16% Ca). The polar vibrations' mean frequency, weighted by what each adds and taken over inverse squares, is 100 cm⁻¹.", "Optical vibrations at Γ, without the longitudinal shift, run from 68 to 529 cm⁻¹, and number 21. The lowest optical vibration's kinetic energy is 52% Sc and 44% Ca, and the highest one's 52% O and 48% Sc. With the field that a long polar wave brings, the highest frequency in any direction is 554 cm⁻¹, and that vibration's kinetic energy is 61% O and 38% Sc.", "The remaining notes are on the crystal's structure and ground state.", "In r²SCAN, a gap as narrow as this crystal's is often half the real one, or less."]}, "run_times": {"this_property": ["r²SCAN DFPT Γ-point phonons, permittivity and Born charges with their ground state (8 atoms, 224 k-points, 2,232-point k-mesh for the density and further k-points of its own for the field's response): 1.8 min on 16 vCPUs (Intel Xeon)."]}}